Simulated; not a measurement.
{"reaction": "[Co(C₂H₈N₂)(H₂O)₄]²⁺ + C₂H₈N₂ ⇌ [Co(C₂H₈N₂)₂(H₂O)₂]²⁺ + 2 H₂O", "what": "Binding of C₂H₈N₂, to give Co(II) with 2 × ethylenediamine, at a net charge of +2", "ligand": {"name": "ethylenediamine", "as_a_neutral_molecule": "C₂H₈N₂", "SMILES_without_its_movable_protons,_and_with_its_donors_numbered": "[NH2:1]CC[NH2:2]"}, "about": "An equilibrium in water at 25 °C and infinite dilution, of the sort that decides what wet etches, cleans and polishes dissolve and keep in solution. A complex here has one central atom, and is given in its lowest form found, with whatever number of bound waters that has. Ions and ligands are crossed to fill series, so many of these species would really precipitate, polymerise or react further, or form too slowly to be seen, and none of that is considered.", "series": ["Binding of C₂H₈N₂, to give M(II) with 2 × ethylenediamine, at a net charge of +2", "Binding of L, with a charge of 0, to give Co(II) with 2 × L, at a net charge of +2", "Binding of C₂H₈N₂, to give Co(II) with n × ethylenediamine, at a net charge of +2"], "method": {"solvent": "There are two models of the water, both inside a continuum. The fuller one gives each solute 12 explicit outer waters, beyond any that are bound to its centre. The other has no outer waters. The continuum has no hydrogen bonds, and hydrates small or highly charged ions too weakly, so without outer waters a reaction that neutralises charge is often too favourable by many powers of ten.", "structures": "The learned potential OrbMol-v2, with a cheap continuum and corrections from DFT, searched the number of bound waters, the donors, the protons' places, the shape and the conformation. The lowest forms were then relaxed in B3LYP-D4 by PySCF, in C-PCM water with SMD's radii, with def2-SVP on H to F, def2-TZVP on heavier atoms (less the main groups' f functions), and diffuse functions on N, chalcogens and halogens. They were ranked by their free energy in ωB97M-V, the main method, less 8 kJ/mol for each bound water, which is our estimate of its gain from outer waters. The lowest was given outer waters, as were any close second and any likely form with one or two more bound waters, which may last only among outer ones. The lowest of those was then taken, by that method and the potential's vibrations, or by DFT's own where those were in doubt. It's used in every method. The model with no outer waters uses the form from which that cluster was begun, which needn't be its own lowest. Except under its clusters, a species is described below as it is with no outer waters.", "outer_waters": "The learned potential searched about 250 arrangements of the outer waters on that form, and B3LYP-D4 relaxed the whole of the likeliest cluster in which the solute keeps its protons and ligands. Its vibrations are from one-sided differences of DFT's forces, less the potential's estimate of their anharmonic error. A solute X has the chemical potential of X(H₂O)₁₂, less that of (H₂O)₁₂ at a twelfth of the liquid's concentration. One minimum so stands for the liquid's many arrangements. Bound waters may come off as it relaxes, which leaves more than 12 outer ones, and those further ones are subtracted at water's own chemical potential. The solute's conformation isn't searched again among the waters, so it may keep an inner hydrogen bond that they would really open. A free ligand, or an ion with only water's ligands, usually has the mean of two or three independent searches. Any CCSD(T) value with outer waters is ωB97M-V's, plus what CCSD(T) changes in the reaction without them, in which each proton is for this counted as H₃O⁺ less H₂O. There is none if a species has another form among the waters.", "free_energies": "All methods share the terms for nuclear motion: a rigid rotor with B3LYP-D4's unscaled harmonic vibrations, from differences of its forces, with Grimme's free-rotor entropy for modes under about 100 cm⁻¹. Small imaginary wavenumbers, which waters' nearly free turns often give, count as real. The terms include the spin's multiplicity and the symmetry number, which for a complex and its clusters is that of its donors on the nearest ideal polyhedron, halved if it's chiral and its ligand isn't. A linear complex has the whole molecule's, if that is larger. Other forms, conformers and orbital degeneracy aren't counted. Solutes are at 1 mol/L, and water is the pure liquid.", "energies": "Final energies are single points by PySCF, in the def2-TZVPD basis with density fitting, in SMD's continuum of water at 25 °C, with SMD18's radii for Br and I and at least 2 Å for each metal. Elements past Kr have def2's scalar-relativistic core potentials, and there is no other relativity, no spin–orbit coupling and no counterpoise correction. The second continuum is C-PCM, with 1.2 times the van der Waals radii (1.32 Å for H, and at least 2.4 Å for metals) and no surface tensions. The values in a vacuum are on the same structures. There most ions with two or more negative charges don't bind their last electrons, which only the basis holds in. Open shells are unrestricted. Several fillings of the centre's open shell were tried where its levels lie close.", "water": "With outer waters, a water molecule's chemical potential is the step from (H₂O)₁₂ to (H₂O)₁₃, by the means of about 16 searches of each. Without them, it's that of one molecule in the continuum, at 55.34 mol/L.", "properties": "Charges, spins and Wiberg's bond orders are of ωB97M-V's orbitals in SMD, in intrinsic atomic orbitals that are built on the free atoms' Hartree–Fock orbitals. The frontier levels are that calculation's too, where the lowest empty one is often a diffuse state, and the dipole is about the centre of mass.", "tests": "Of 464 species that were searched again with twice the starts, 13 came out over 14 kJ/mol lower with outer waters, which is 2.5 powers of ten in a constant, and 13 as much higher. The largest fall was 25 kJ/mol. Of 925 searches of outer waters on ions that had several, 1 ended over 25 kJ/mol above their middle one, or the lower of two. Such a stray is left out, but wouldn't be noticed in a complex with a ligand, which nearly always has only one. In 189 reactions with no outer waters, ωB97M-V/def2-QZVPPD was 2.9 kJ/mol from the main method on average (4.2% of their free energies' mean size). In 189 reactions with no outer waters, ωB97M-V by Psi4 was 0.9 kJ/mol from the main method on average (1.3% of their free energies' mean size).", "runs": "The runs below include those on rival forms, whose warnings needn't apply to the forms that are used."}, "doubts": ["Some of these results are doubtful; see the notes after them."], "results": [{"model": "with 12 outer waters", "equation": "[Co(C₂H₈N₂)(H₂O)₄]²⁺ + C₂H₈N₂ ⇌ [Co(C₂H₈N₂)₂(H₂O)₂]²⁺ + 2 H₂O", "known_error": "Against 553 binding constants that were measured, or follow from measured constants, ωB97M-V's values with 12 outer waters were 2.5 powers of ten off on average (50% of their mean size), with a mean error of +1.8. The other methods' average misses were: PBE0-D3(BJ) 3.3, r²SCAN-D4 2.9, CCSD(T) 2.5 (on 131). Between like-charged cases that differ only in the ion or the ligand, the 2741 changes were off by 67% of their measured mean size, and 92% of the 1754 of a power of ten or more had the right sign. Within one oxidation state, the 2708 changes were off by 67% of their measured mean size, and 92% of the 1736 of a power of ten or more had the right sign. The check of ωB97M-V, whose marks were 2 powers of ten, 50% and 85%, was missed. For the 172 with a ligand that we class, like this one, as binding by two donors, the mean error was +2.3, with a standard deviation of 1.8. For the 78 with this case's charges, the mean error was +2.4, with a standard deviation of 1.8. For the 52 with this ion, the mean error was +2.8, with a standard deviation of 2.4. For the 21 with this ligand, the mean error was +2.8, with a standard deviation of 1.6.", "scatter": "Independent searches of one solute's outer waters scatter by about 6 kJ/mol, which here is a standard deviation of about 1.5 in the value.", "log₁₀ K of binding": {"ωB97M-V": 8.7, "PBE0-D3(BJ)": 9.0, "r²SCAN-D4": 7.9}, "agreement": "The 3 methods agree in sign, and span 1.1, or 13% of ωB97M-V's value. They share the structures and the model of the water, whose errors aren't in that spread."}, {"model": "with no outer waters", "equation": "[Co(C₂H₈N₂)(H₂O)₄]²⁺ + C₂H₈N₂ ⇌ [Co(C₂H₈N₂)₂(H₂O)₂]²⁺ + 2 H₂O", "known_error": "Against 553 binding constants that were measured, or follow from measured constants, ωB97M-V's values with no outer waters were 9.3 powers of ten off on average (185% of their mean size), with a mean error of +9.3. The other methods' average misses were: PBE0-D3(BJ) 10.0, r²SCAN-D4 10.1, LC-ωPBE-D3(BJ) 10.4, CCSD(T) 9.1 (on 188). Between like-charged cases that differ only in the ion or the ligand, the 2741 changes were off by 121% of their measured mean size, and 93% of the 1754 of a power of ten or more had the right sign. Within one oxidation state, the 2708 changes were off by 120% of their measured mean size, and 93% of the 1736 of a power of ten or more had the right sign. The check of ωB97M-V, whose marks were 2 powers of ten, 50% and 85%, was missed. For the 172 with a ligand that we class, like this one, as binding by two donors, the mean error was +9.8, with a standard deviation of 4.6. For the 78 with this case's charges, the mean error was +4.3, with a standard deviation of 3.5. For the 52 with this ion, the mean error was +7.8, with a standard deviation of 5.1. For the 21 with this ligand, the mean error was +5.5, with a standard deviation of 1.2.", "log₁₀ K of binding": {"ωB97M-V": 9.7, "PBE0-D3(BJ)": 10.7, "r²SCAN-D4": 9.7, "LC-ωPBE-D3(BJ)": 12.1}, "agreement": "The 4 methods agree in sign, and span 2.4, or 25% of ωB97M-V's value. They share the structures and the model of the water, whose errors aren't in that spread.", "in_another_continuum": {"ωB97M-V in C-PCM": 11.7}}], "free_energy's_parts_kJ_per_mol": {"ωB97M-V energy in a vacuum": -94.2, "ωB97M-V SMD solvation": 38.3, "B3LYP-D4 nuclear motion, with spin and symmetry": 0.6, "total with no outer waters": -55.3, "ωB97M-V change to the model with outer waters": 5.6, "total with 12 outer waters": -49.8}, "species": [{"species": "[Co(C₂H₈N₂)(H₂O)₄]²⁺", "spin": "quartet", "spins_tried": ["quartet"], "ωB97M-V_⟨S²⟩": 3.755, "coordination_number": 6, "shape": "octahedral", "opposite_each_other": ["H₂O and H₂O", "H₂O and amine N of C₂H₈N₂", "H₂O and amine N of C₂H₈N₂"], "bonds_to_the_centre": [{"donor": "amine N of C₂H₈N₂", "B3LYP-D4_lengths_Å": [2.136, 2.14], "ωB97M-V_bond_orders": [0.21, 0.22]}, {"donor": "H₂O", "B3LYP-D4_lengths_Å": [2.146, 2.153, 2.155, 2.162], "ωB97M-V_bond_orders": [0.15, 0.15, 0.14, 0.14]}], "ωB97M-V_charges_e": {"Co": 1.39, "C₂H₈N₂": 0.26, "H₂O, on average": 0.09}, "ωB97M-V_spin_on_the_centre": 2.78, "most_positive_proton": {"on": "O", "ωB97M-V_charge_e": 0.433, "B3LYP-D4_bond_length_Å": 0.971}, "ωB97M-V_levels_eV": {"highest filled": -9.586, "lowest empty": 0.476}, "ωB97M-V_dipole_D": 5.99, "ωB97M-V_SMD_solvation_energy_kJ_per_mol": -849.4, "B3LYP-D4_zero_point_energy_kJ_per_mol": 557.2, "symmetry_number": 2, "searched": {"relaxations by the learned potential": 704, "constitutions ranked by DFT": 48, "forms that DFT began to relax": 20}, "its_clusters_with_outer_waters": [{"hydrogen_bonds_given_to_the_outer_waters": 8, "hydrogen_bonds_taken_from_them": 3, "ωB97M-V_charge_on_them_e": 0.43, "B3LYP-D4_bonds_to_the_centre_Å": {"amine N of C₂H₈N₂": [2.149, 2.15], "H₂O": [2.138, 2.15, 2.171, 2.213]}, "ωB97M-V_chemical_potential_less_that_with_no_outer_waters_kJ_per_mol": -9.8}]}, {"species": "C₂H₈N₂", "spin": "singlet", "most_positive_proton": {"on": "N", "ωB97M-V_charge_e": 0.289, "B3LYP-D4_bond_length_Å": 1.022}, "ωB97M-V_most_negative_donor's_charge_e": -0.72, "ωB97M-V_levels_eV": {"highest filled": -8.885, "lowest empty": 1.43}, "ωB97M-V_dipole_D": 0.48, "ωB97M-V_SMD_solvation_energy_kJ_per_mol": -39.3, "B3LYP-D4_zero_point_energy_kJ_per_mol": 288.7, "symmetry_number": 2, "searched": {"relaxations by the learned potential": 132, "constitutions ranked by DFT": 1, "forms that DFT began to relax": 5}, "its_clusters_with_outer_waters": [{"hydrogen_bonds_given_to_the_outer_waters": 0, "hydrogen_bonds_taken_from_them": 2, "ωB97M-V_charge_on_them_e": -0.24, "ωB97M-V_chemical_potential_less_that_with_no_outer_waters_kJ_per_mol": 13.5}, {"hydrogen_bonds_given_to_the_outer_waters": 1, "hydrogen_bonds_taken_from_them": 2, "ωB97M-V_charge_on_them_e": -0.2, "ωB97M-V_chemical_potential_less_that_with_no_outer_waters_kJ_per_mol": 15.6}, {"hydrogen_bonds_given_to_the_outer_waters": 1, "hydrogen_bonds_taken_from_them": 2, "ωB97M-V_charge_on_them_e": -0.24, "ωB97M-V_chemical_potential_less_that_with_no_outer_waters_kJ_per_mol": 13.2}]}, {"species": "[Co(C₂H₈N₂)₂(H₂O)₂]²⁺", "spin": "quartet", "spins_tried": ["quartet", "doublet"], "ωB97M-V_⟨S²⟩": 3.755, "coordination_number": 6, "shape": "octahedral", "opposite_each_other": ["H₂O and amine N of C₂H₈N₂", "H₂O and amine N of C₂H₈N₂", "amine N of C₂H₈N₂ and amine N of C₂H₈N₂"], "bonds_to_the_centre": [{"donor": "amine N of C₂H₈N₂", "B3LYP-D4_lengths_Å": [2.157, 2.158, 2.167, 2.168], "ωB97M-V_bond_orders": [0.2, 0.2, 0.2, 0.2]}, {"donor": "H₂O", "B3LYP-D4_lengths_Å": [2.2, 2.201], "ωB97M-V_bond_orders": [0.13, 0.13]}], "ωB97M-V_charges_e": {"Co": 1.35, "C₂H₈N₂, on average": 0.25, "H₂O, on average": 0.08}, "ωB97M-V_spin_on_the_centre": 2.76, "most_positive_proton": {"on": "O", "ωB97M-V_charge_e": 0.43, "B3LYP-D4_bond_length_Å": 0.97}, "ωB97M-V_levels_eV": {"highest filled": -9.052, "lowest empty": 0.701}, "ωB97M-V_dipole_D": 0.08, "ωB97M-V_SMD_solvation_energy_kJ_per_mol": -788.8, "B3LYP-D4_zero_point_energy_kJ_per_mol": 731.1, "symmetry_number": 1.0, "searched": {"relaxations by the learned potential": 528, "constitutions ranked by DFT": 33, "forms that DFT began to relax": 18}, "other_forms": [{"form": "[Co(C₂H₈N₂)₂(H₂O)₂]²⁺", "spin": "doublet", "shape": "octahedral", "donors": {"amine N of C₂H₈N₂": 4, "H₂O": 2}, "free_energy_above_it_with_no_outer_waters_kJ_per_mol": {"ωB97M-V": 13.6, "PBE0-D3(BJ)": 21.8, "r²SCAN-D4": -8.8, "LC-ωPBE-D3(BJ)": -2.8}}, {"form": "[Co(C₂H₈N₂)₂(H₂O)]²⁺", "spin": "doublet", "shape": "square pyramidal", "donors": {"amine N of C₂H₈N₂": 4, "H₂O": 1}, "free_energy_above_it_with_no_outer_waters_kJ_per_mol": {"ωB97M-V": 19.4, "PBE0-D3(BJ)": 22.2, "r²SCAN-D4": -5.1, "LC-ωPBE-D3(BJ)": -3.8}}], "B3LYP-D4_harmonic_wavenumbers_cm⁻¹": "66 71 77 83 103 108 132 140 152 166 181 219 221 244 267 290 297 306 313 373 381 404 422 479 485 538 546 549 562 614 640 870 875 885 885 963 966 1009 1012 1017 1021 1067 1070 1094 1095 1124 1126 1271 1272 1300 1301 1335 1335 1385 1386 1419 1420 1460 1460 1467 1468 1580 1588 1589 1591 1592 1594 3045 3046 3050 3051 3096 3097 3109 3109 3478 3478 3480 3480 3552 3552 3552 3553 3754 3755 3833 3833", "B3LYP-D4_atoms_Å": "Co 0.000 0.000 0.000; N -0.898 -1.697 0.982; C -1.056 -2.777 -0.014; C 0.175 -2.825 -0.909; N 0.388 -1.497 -1.519; H -0.286 -2.010 1.740; H -1.797 -1.480 1.417; H -1.217 -3.759 0.460; H -1.947 -2.550 -0.621; H 1.064 -3.066 -0.306; H 0.060 -3.617 -1.667; H -0.259 -1.364 -2.301; H 1.327 -1.430 -1.914; N 0.902 1.697 -0.981; C 2.217 1.946 -0.354; C 2.908 0.616 -0.084; N 2.025 -0.237 0.737; H 0.323 2.538 -0.940; H 1.025 1.487 -1.975; H 2.045 2.473 0.597; H 2.860 2.586 -0.980; H 3.093 0.093 -1.036; H 3.885 0.788 0.397; H 2.344 -1.207 0.719; H 2.067 0.058 1.716; O -0.532 1.385 1.626; O -1.999 0.437 -0.808; H -2.085 1.260 -1.316; H -1.049 1.013 2.357; H 0.217 1.837 2.047; H -2.378 -0.254 -1.374", "forms_compared_with_outer_waters": {"about": "Each is from its own search, and as DFT left it. Their free energies are by ωB97M-V and the learned potential's vibrations, and are unsure by about 10 kJ/mol. ", "forms": [{"form": "[Co(C₂H₈N₂)₂(H₂O)₂]²⁺", "spin": "quartet", "shape": "octahedral", "donors": {"amine N of C₂H₈N₂": 4, "H₂O": 2}, "free_energy_kJ_per_mol": 0}, {"form": "[Co(C₂H₈N₂)₂(H₂O)₂]²⁺", "spin": "doublet", "shape": "octahedral", "donors": {"amine N of C₂H₈N₂": 4, "H₂O": 2}, "free_energy_kJ_per_mol": 7}]}, "its_clusters_with_outer_waters": [{"hydrogen_bonds_given_to_the_outer_waters": 6, "hydrogen_bonds_taken_from_them": 2, "ωB97M-V_charge_on_them_e": 0.23, "B3LYP-D4_bonds_to_the_centre_Å": {"amine N of C₂H₈N₂": [2.154, 2.165, 2.177, 2.188], "H₂O": [2.188, 2.189]}, "ωB97M-V_chemical_potential_less_that_with_no_outer_waters_kJ_per_mol": -8.2}], "the_first_cluster's_B3LYP-D4_atoms_Å": "Co 0.000 0.000 0.000; N -0.495 -1.844 0.996; C -0.539 -2.938 0.009; C 0.549 -2.733 -1.038; N 0.411 -1.387 -1.627; H 0.231 -2.015 1.698; H -1.375 -1.790 1.509; H -0.426 -3.928 0.480; H -1.523 -2.915 -0.479; H 1.542 -2.801 -0.566; H 0.489 -3.528 -1.799; H -0.382 -1.375 -2.275; H 1.241 -1.146 -2.171; N 0.563 1.839 -0.995; C 1.896 2.243 -0.505; C 2.788 1.014 -0.392; N 2.136 0.013 0.474; H -0.112 2.590 -0.851; H 0.598 1.679 -2.005; H 1.766 2.699 0.489; H 2.369 2.994 -1.158; H 2.925 0.564 -1.388; H 3.783 1.304 -0.018; H 2.577 -0.901 0.360; H 2.259 0.265 1.457; O -0.439 1.172 1.794; O -2.099 0.210 -0.585; H -2.363 1.141 -0.811; H -1.089 0.719 2.396; H 0.360 1.274 2.362; H -2.315 -0.347 -1.379; O -2.750 2.791 -1.063; H -3.698 2.971 -0.985; H -2.337 3.192 -0.255; O -3.916 -3.319 1.058; H -3.089 -3.668 1.424; H -3.867 -2.343 1.205; O -2.162 -0.035 3.498; H -2.863 -0.234 2.833; H -1.783 -0.908 3.769; O 1.524 -1.684 3.388; H 2.269 -2.095 3.882; H 1.613 -0.715 3.521; O -1.387 3.651 1.135; H -1.049 2.772 1.442; H -1.920 3.991 1.869; O -0.644 1.428 5.350; H -1.314 1.049 4.741; H -0.928 2.343 5.501; O -3.929 -3.545 -1.680; H -3.505 -4.385 -1.910; H -3.902 -3.505 -0.690; O 1.503 1.097 3.701; H 2.258 1.680 3.871; H 0.830 1.295 4.401; O -0.935 -2.327 4.354; H -0.017 -2.150 4.022; H -1.224 -3.121 3.879; O -3.792 -0.597 1.371; H -3.209 -0.271 0.635; H -4.649 -0.162 1.246; O -2.564 -1.413 -2.687; H -3.116 -1.041 -3.391; H -3.064 -2.201 -2.350; O 3.573 -2.979 4.750; H 4.459 -2.624 4.575; H 3.479 -2.927 5.715"}], "notes_on_the_results": {"doubts": ["C₂H₈N₂: In a cluster with outer waters: It has an imaginary wavenumber of 102i cm⁻¹, which was counted as real, so it may not be a minimum."]}, "run_times": ["a search by a learned potential (OrbMol-v2, with a cheap continuum), with single points by B3LYP-D4 in C-PCM water in PySCF, 4 runs (3 to 31 atoms): 18 to 703 s each on 8 vCPUs (AMD EPYC).", "relaxation of the likeliest forms by B3LYP-D4 in C-PCM water, in PySCF, 5 runs (28 to 34 atoms): 635 to 2,377 s each on 16 vCPUs (AMD EPYC).", "a search by a learned potential (OrbMol-v2, with a cheap continuum), with single points and forces by B3LYP-D4 in C-PCM water in PySCF, 2 runs (31 atoms): 844 to 1,235 s each on 8 vCPUs (AMD EPYC).", "relaxation of the likeliest forms by B3LYP-D4 in C-PCM water, in PySCF, 2 runs (3 to 12 atoms): 17 to 76 s each on 4 vCPUs (AMD EPYC).", "vibrations by B3LYP-D4 in C-PCM water, in PySCF, 2 runs (3 to 12 atoms): 5 to 132 s each on 4 vCPUs (AMD EPYC).", "def2-TZVPD single points in PySCF, in four functionals in SMD water, and in ωB97M-V also in C-PCM and a vacuum, 18 runs (3 to 31 atoms): 11 to 1,871 s each on 4 vCPUs (AMD EPYC, Intel Xeon).", "vibrations by B3LYP-D4 in C-PCM water, in PySCF, 4 runs (25 to 31 atoms): 781 to 2,117 s each on 16 vCPUs (AMD EPYC, Intel Xeon).", "a search of outer waters by a learned potential (OrbMol-v2, with a cheap continuum), 6 runs (48 to 67 atoms): 456 to 1,731 s each on 32 vCPUs (AMD EPYC, Intel Xeon).", "relaxation with outer waters by B3LYP-D4 in C-PCM water, in PySCF, 3 runs (61 to 67 atoms): 1,571 to 2,946 s each on 32 vCPUs (AMD EPYC).", "vibrations with outer waters by B3LYP-D4 in C-PCM water, in PySCF, 12 runs (48 to 67 atoms): 1,394 to 6,319 s each on 32 vCPUs (AMD EPYC, Intel Xeon).", "def2-TZVPD single points in PySCF, in three functionals in SMD water, 3 runs (61 to 67 atoms): 1,175 to 1,497 s each on 32 vCPUs (AMD EPYC, Intel Xeon).", "relaxation with outer waters by B3LYP-D4 in C-PCM water, in PySCF, 3 runs (48 atoms): 734 to 1,024 s each on 16 vCPUs (AMD EPYC).", "def2-TZVPD single points in PySCF, in three functionals in SMD water, 3 runs (48 atoms): 549 to 678 s each on 16 vCPUs (AMD EPYC).", "a search by a learned potential (OrbMol-v2, with a cheap continuum), with single points and forces by B3LYP-D4 in C-PCM water in PySCF, 2 runs (37 atoms): 1,091 to 1,172 s each on 16 vCPUs (AMD EPYC).", "def2-TZVPD single points in PySCF, in four functionals in SMD water, and in ωB97M-V also in C-PCM and a vacuum (34 atoms): 1,264 s on 8 vCPUs (Intel Xeon)."]}